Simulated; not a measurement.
{"formula": "MnSb4Se7", "space_group": "Cm", "property": "altermagnetism and spin splitting", "method": {"name": "r²SCAN+rVV10", "program": "dft", "known_error": "Its classing of a given order agreed with a second analysis for all 137 antiferromagnets in our tests, so it is as sure as the calculated order and structure."}, "notes": ["These values belong to the calculated collinear order, which may well not be the real one, and another order would have others.", "The values leave out spin–orbit coupling.", "The remaining notes are on the crystal's structure and ground state.", "A non-collinear magnetic order, of which none was calculated, may be lower.", "Without a U, the gap in r²SCAN+rVV10 of a compound with moments on an open d shell can be several times too narrow.", "With spin–orbit coupling a gap in r²SCAN+rVV10 is usually too narrow, so it needn't be nearer the real one than the gap without.", "r²SCAN+rVV10 can choose the wrong magnetic order, or give one to a crystal that really has none."], "caution": "The crystal's structure or ground state is in some doubt; see the notes after the results.", "structure": {"cell": {"a": 13.279, "b": 4.002, "c": 12.517, "beta": 103.85}, "sites": [["Mn", "2a", 0, 0, 0], ["Sb", "2a", 0.1147, 0, 0.4419], ["Sb", "2a", 0.2627, 0, 0.8632], ["Sb", "2a", 0.4195, 0, 0.5733], ["Sb", "2a", 0.7468, 0, 0.1614], ["Se", "2a", 0.0771, 0, 0.6413], ["Se", "2a", 0.1196, 0, 0.1985], ["Se", "2a", 0.3836, 0, 0.0632], ["Se", "2a", 0.4634, 0, 0.3776], ["Se", "2a", 0.6294, 0, 0.9592], ["Se", "2a", 0.7768, 0, 0.4673], ["Se", "2a", 0.8795, 0, 0.803]], "relaxed_in": "r²SCAN+rVV10", "starting_structure": "a calculated one from the Alexandria database"}, "values": {"is_altermagnet": false, "largest_spin_moment_within_a_sphere_μB": 4.32}, "ground_state": {"method": "r²SCAN+rVV10", "program": "dft", "energy_above_hull_meV_per_atom": 21, "magnetic_order": "antiferromagnetic"}, "notes_on_the_results": {"notes": ["In the calculated order, spins are parallel out to 4.00 Å, and opposed in all of the Mn–Mn pairs at 6.93 Å and in none at 8.00 Å. The real crystal's pattern can be another.", "It isn't an altermagnet, since a translation takes one spin's atoms to the other's, which makes the two spins' bands the same at every k-point. None of the orders that were searched is one.", "The remaining notes are on the crystal's structure and ground state.", "The ground state's band edges weren't searched for again with spin–orbit coupling, so its gap with that may be too wide."]}}